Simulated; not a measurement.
{"formula": "ZnBe2Te3", "space_group": "Cc", "property": "phonon spectrum", "method": {"name": "harmonic phonons by finite displacements in r²SCAN", "program": "The DFT code for the forces and phonopy 4.13 for the interpolation, with our own scripts for the force constants and sums", "known_error": "In our tests of r²SCAN on insulators without moments, the highest optical frequency at Γ, without any longitudinal shift, was typically 1.3% from the measured one (91 crystals) and the entropy at 298 K 1.2% (62), with nine in ten within about 6 and 4%, but one soft polar mode was 30% too low."}, "notes": ["The force constants are from frozen waves at 6 distinct wavevectors, on a superlattice that is at least 14 Å across.", "The LO–TO splitting is from Born charges and ε∞ found by perturbation theory with r²SCAN.", "The optical frequencies at Γ are without the shift of the longitudinal modes.", "The sums over the modes are given whether or not the crystal survives to each temperature, and leave out anharmonicity and thermal expansion.", "An instability between the calculated wavevectors could be missed, as could a weak one to a uniform strain.", "The Debye temperature is that of a Debye spectrum with the same mean frequency, and can lie far from the usual one, which rests on the sound waves.", "The dispersion's lines are in the reciprocal axes of the conventional cell, and run from Γ up to the wave that doubles the primitive cell. A point with * is interpolated, which is least sure for the lowest branches, and can make a real mode imaginary. At ζ = 0 the longitudinal modes have their shift for that direction.", "Wavevectors q are in the reciprocal axes of the conventional cell. After ≡ comes the shortest equivalent one.", "The values leave out spin–orbit coupling.", "The remaining notes are on the crystal's structure and ground state.", "The gap in r²SCAN is typically 20 to 30% too narrow, by our tests.", "With spin–orbit coupling a gap in r²SCAN is usually too narrow, so it needn't be nearer the real one than the gap without."], "values": {"has_imaginary_modes": false, "highest_frequency_cm-1": 490, "optical_frequencies_at_gamma_cm-1": [59, 59, 73, 80, 90, 92, 106, 108, 116, 119, 135, 137, 140, 140, 151, 184, 185, 186, 186, 186, 188, 398, 400, 411, 415, 427, 431, 436, 442, 443, 452, 458, 469], "highest_longitudinal_frequency_at_gamma_cm-1": 475, "frequencies_at_zone_boundary_cm-1": {"q = (0, 0, 1/2)": [47, 47, 48, 48, 75, 75, 92, 92, 106, 106, 109, 109, 116, 116, 134, 134, 142, 142, 181, 181, 185, 185, 194, 194, 397, 397, 413, 413, 429, 429, 442, 442, 453, 453, 468, 468], "q = (1, 0, 0) ≡ (0, 1, 0)": [51, 52, 59, 60, 71, 73, 79, 79, 91, 96, 104, 106, 112, 113, 136, 139, 153, 154, 185, 185, 186, 187, 188, 189, 396, 400, 407, 419, 423, 430, 438, 444, 454, 457, 475, 489], "q = (1/2, 1/2, 0)": [54, 60, 65, 70, 75, 78, 82, 93, 96, 102, 108, 109, 110, 112, 132, 138, 140, 141, 181, 181, 186, 186, 192, 194, 398, 404, 410, 412, 418, 427, 436, 446, 453, 457, 460, 478], "q = (1/2, 1/2, 1/2)": [57, 59, 60, 68, 72, 72, 78, 86, 89, 93, 99, 101, 117, 118, 130, 131, 153, 154, 185, 185, 186, 187, 188, 189, 396, 401, 404, 408, 412, 429, 444, 455, 458, 472, 473, 490], "q = (1, 0, 1/2) ≡ (0, 1, 1/2)": [64, 64, 72, 72, 79, 79, 87, 87, 90, 90, 104, 104, 123, 123, 126, 126, 140, 140, 181, 181, 186, 186, 193, 193, 401, 401, 407, 407, 417, 417, 441, 441, 459, 459, 477, 477]}, "dispersion_cm-1": {"(ζ, 0, 0)": {"ζ = 0": [0, 0, 0, 59, 59, 73, 80, 90, 92, 106, 108, 116, 119, 135, 137, 140, 140, 151, 185, 185, 186, 186, 188, 191, 400, 401, 412, 415, 427, 431, 442, 443, 443, 458, 470, 471], "ζ = 1/2*": [46, 51, 69, 72, 74, 79, 85, 87, 94, 103, 106, 111, 116, 123, 126, 138, 139, 140, 180, 180, 186, 187, 192, 195, 399, 401, 411, 412, 420, 424, 441, 446, 449, 455, 465, 477], "ζ = 1": [51, 52, 59, 60, 71, 73, 79, 79, 91, 96, 104, 106, 112, 113, 136, 139, 153, 154, 185, 185, 186, 187, 188, 189, 396, 400, 407, 419, 423, 430, 438, 444, 454, 457, 475, 489]}, "(0, ζ, 0)": {"ζ = 0": [0, 0, 0, 59, 59, 73, 80, 90, 92, 107, 108, 116, 119, 135, 137, 140, 140, 151, 184, 186, 186, 186, 188, 192, 398, 400, 411, 415, 427, 433, 436, 442, 452, 458, 465, 475], "ζ = 1/2*": [27, 40, 56, 65, 68, 72, 78, 82, 84, 99, 102, 105, 113, 129, 137, 145, 147, 149, 185, 185, 187, 187, 188, 190, 395, 401, 408, 417, 426, 431, 440, 443, 451, 458, 471, 480], "ζ = 1": [51, 52, 59, 60, 71, 73, 79, 79, 91, 96, 104, 106, 112, 113, 136, 139, 153, 154, 185, 185, 186, 187, 188, 189, 396, 400, 407, 419, 423, 430, 438, 444, 454, 457, 475, 489]}, "(0, 0, ζ)": {"ζ = 0": [0, 0, 0, 59, 59, 73, 80, 90, 92, 106, 108, 116, 119, 135, 137, 140, 140, 151, 184, 185, 186, 186, 188, 192, 399, 400, 412, 415, 431, 435, 442, 442, 443, 454, 469, 470], "ζ = 1/4*": [28, 28, 55, 57, 58, 76, 79, 89, 93, 108, 109, 113, 115, 135, 136, 139, 141, 141, 182, 183, 185, 186, 192, 194, 396, 399, 409, 419, 431, 432, 442, 443, 450, 452, 468, 468], "ζ = 1/2": [47, 47, 48, 48, 75, 75, 92, 92, 106, 106, 109, 109, 116, 116, 134, 134, 142, 142, 181, 181, 185, 185, 194, 194, 397, 397, 413, 413, 429, 429, 442, 442, 453, 453, 468, 468]}}, "density_of_states": {"bin_width_cm-1": 25, "percent_of_modes": [0, 2, 12, 14, 9, 12, 0, 17, 0, 0, 0, 0, 0, 0, 0, 3, 10, 8, 9, 2]}, "mean_frequency_cm-1": 224, "mean_frequency_by_element_cm-1": {"Zn": 145, "Be": 422, "Te": 119}, "debye_temperature_of_the_mean_frequency_K": 430, "widest_gap_cm-1": 196, "branch_groups": [{"branches": 18, "range_cm-1": [0, 154], "kinetic_energy_percent": {"Te": 84, "Zn": 13}}, {"branches": 6, "range_cm-1": [179, 196], "kinetic_energy_percent": {"Zn": 60, "Te": 39}}, {"branches": 12, "range_cm-1": [392, 490], "kinetic_energy_percent": {"Be": 96}}], "zero_point_energy_meV_per_atom": 41.7, "vibrational_free_energy_meV_per_atom": {"50 K": 41, "100 K": 37, "200 K": 19, "298 K": -9, "600 K": -134, "1000 K": -358}, "vibrational_entropy_J_per_K_mol_atoms": {"50 K": 4.0, "100 K": 11.4, "200 K": 22.8, "298 K": 31.1, "600 K": 47.3, "1000 K": 59.8}, "isochoric_heat_capacity_J_per_K_mol_atoms": {"50 K": 7.5, "100 K": 13.5, "200 K": 19.4, "298 K": 21.9, "600 K": 24.1, "1000 K": 24.6}, "isochoric_specific_heat_at_298_K_J_per_g_K": 0.282, "mean_on_site_force_constant_N_per_m": {"Zn": 94, "Be": 97, "Te": 136}, "rms_displacement_along_one_axis_at_298_K_Å": {"Zn": 0.108, "Be": 0.105, "Te": 0.088}, "rms_displacement_along_one_axis_at_0_K_Å": {"Zn": 0.047, "Be": 0.071, "Te": 0.037}, "rms_displacement_by_axis_at_298_K_Å": {"Zn": {"a": 0.107, "b": 0.107, "c": 0.109}, "Be": {"a": 0.105, "b": 0.104, "c": 0.105}, "Te": {"a": 0.088, "b": 0.088, "c": 0.089}}}, "structure": {"cell": {"a": 7.108, "b": 12.336, "c": 7.1, "beta": 109.23}, "sites": [["Zn", "4a", 0, 0.0858, 0], ["Be", "4a", 0.0001, 0.4168, 0.0009], ["Be", "4a", 0.0013, 0.2538, 0.5014], ["Te", "4a", 0.1082, 0.4181, 0.3688], ["Te", "4a", 0.1328, 0.26, 0.8704], ["Te", "4a", 0.1368, 0.0931, 0.39]], "relaxed_in": "r²SCAN", "starting_structure": "a calculated one from the Alexandria database"}, "ground_state": {"method": "r²SCAN", "program": "dft", "energy_above_hull_meV_per_atom": 10, "magnetic_order": "none"}, "notes_on_the_results": {"notes": ["The zone's boundary is listed only where a wave doubles the cell. The softest mode there has 78% of its kinetic energy on Te and 19% on Zn. Zn moves furthest."]}, "run_times": {"this_property": ["r²SCAN single point (12 atoms, 128 k-points): 33 s on 4 vCPUs (AMD EPYC).", "r²SCAN single point, 162 runs: from 12 s (12 atoms, 128 k-points) to 78 s (24 atoms, 64 k-points) on 16 vCPUs, summing to 77 min.", "r²SCAN DFPT permittivity and Born charges with their ground state (12 atoms, 60 k-points, 5×5×5 k-mesh for the density and further k-points of its own for the field's response): 68 s on 16 vCPUs (AMD EPYC).", "phonopy, phonon spectrum and thermal properties from given force constants (12 atoms): 5 s on 4 vCPUs (AMD EPYC).", "phonopy, phonon density of states from given force constants (12 atoms): 3 s on 4 vCPUs (AMD EPYC).", "phonopy, phonon dispersion from given force constants (12 atoms): 2 s on 4 vCPUs (AMD EPYC).", "Together these used 21 vCPU-hours."]}}